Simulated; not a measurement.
{"material": "amorphous SiO₂/largely crystalline HfO₂ with an oxide layer of 50% Be and 50% Nb", "family": "dipole layers between amorphous silica and largely crystalline hafnia", "design": {"dopant": "Nb", "codopant": "Be", "share": 50}, "added_cations_1e14_per_cm2": {"Be": 3.63, "Nb": 3.63}, "method": "Learned potentials made this structure. NEP89 quenched the two films, and PET-MAD relaxed them, and then, with every mass set to 25 u, melted the middle of the stack at 5000 K, held it at 3200 K for 4.5 ps, cooled it to 1400 K in 9 ps and then to 100 K, and relaxed it. r²SCAN at 500 eV (PAW, Γ point, dipole correction) then relaxed it for up to 12 steps, towards 0.12 eV/Å. Atoms tagged 0 stayed where the potentials put them, and those tagged 2 moved as one body. The undoped stacks' and crystalline oxides' values were calculated beforehand in the DFT code, with the same PAW files. A threshold shift is the vacuum step of a blank, which is the same stack with a layer of HfO₂, less this stack's.", "check_against_measurements": "This method missed its check: for six elements, differences between mean shifts were 0.32 V off, where 0.25 was allowed and predicting no change gives 0.44. That supports a large change's direction, and not its size. The other quantities are unchecked. No measured shift was compared for Be. No measured shift was compared for Nb.", "limits": "There is no silicon channel, gate metal or fixed charge, and the layer was put at the interface by hand. The potentials have no explicit long-range electrostatics. PET-MAD's energies favour large dipoles more than r²SCAN's do, so it probably exaggerates differences between layers. The slab's free faces can set its gap. The melt's height is fixed by an assumed volume for each oxide, which the added thickness mostly repeats.", "note": "This is one small glass. Its step scatters from glass to glass by 0.6 to 1.2 V, depending on the layer, so only the mean of many is a prediction. A state's shares are as the DFT code divides it among the atoms, and another division would give other shares.", "zero_of_the_shifts": "The blank only adds HfO₂ to HfO₂, which should shift nothing, yet its vacuum step lies 0.26 ± 0.05 V from that of the stack with no layer, for an unknown cause. So the zero of these shifts is unsure by about that much, and those from the blank were mostly more negative than the measured ones. This layer's mean shift is negative from the blank and positive from the stack with no layer, so the calculation doesn't show which way it moves a threshold.", "threshold_shift_of_all_cells_V": {"mean": -0.103, "standard_error": 0.074, "cells": 126, "mean_from_the_stack_with_no_layer": 0.166}, "r2SCAN": {"vacuum_step_hafnia_less_silica_eV": -2.8, "slab_gap_eV": 3.219, "highest_filled_state_shares": {"O": 0.94, "Si": 0.04, "Hf": 0.0, "Nb": 0.01, "Be": 0.01}, "lowest_empty_state_shares": {"O": 0.35, "Si": 0.02, "Hf": 0.09, "Nb": 0.53, "Be": 0.0}, "threshold_shift_V": 1.71, "largest_force_left_eV_per_angstrom": 0.413, "dopants": {"Be": {"effective_coordination_number": 3.19, "oxygen_bond_angstrom": 1.564, "share_of_its_oxygens_on_Si": 0.33, "share_of_its_oxygens_on_Hf": 0.67}, "Nb": {"effective_coordination_number": 4.27, "oxygen_bond_angstrom": 1.888, "share_of_its_oxygens_on_Si": 0.28, "share_of_its_oxygens_on_Hf": 0.67}}, "Si_O_Si_bridges": 41, "oxygens_on_one_Si": 14, "O_O_bonds": 0}, "structure_from_the_learned_potentials": {"cell_angstrom": [10.5, 10.5, 29.0], "elements": "O O O Si O O Si Si O O O O O O Si O O Si Si O O O Si O O Si Si Si Si O O O Si Si O O O O O O O O O Si O Si O O O O O O Si Si Si O Si O Si O Si O O Si O Si Si O O O O O O O Hf Hf O O O Hf O O O Hf O Hf Hf O O O O Hf O Hf O O Hf O Hf O Hf O O Hf O Hf O O O O O O Hf O O O O Hf Hf Hf O O O O O Hf O Hf O O O Hf Hf Hf O O Hf O Hf O O O O O Nb O Nb Be O O Be O Be O O O O O O O O Be Nb O O Nb", "tags": "0101010001001100011110011111000000101000011100110011001110000000111100112121111221111222211111112111122221221222211122112221111212112112212211211111111111111111111111", "positions_angstrom": [[1.491, 1.993, 8.957], [2.202, 4.006, 10.433], [9.067, 2.102, 5.451], [6.137, 9.653, 10.982], [9.126, 8.83, 7.608], [2.736, 5.64, 12.338], [10.117, 4.784, 8.332], [3.852, 3.66, 6.62], [1.049, 8.034, 7.675], [5.239, 8.551, 10.237], [8.272, 7.332, 5.608], [5.706, 0.946, 8.178], [7.306, 2.148, 9.92], [0.286, 10.164, 9.128], [5.2, 6.271, 7.234], [8.322, 10.027, 5.413], [3.523, 3.583, 8.18], [0.658, 0.997, 9.972], [1.955, 4.256, 11.991], [0.391, 4.474, 12.312], [9.713, 9.28, 12.12], [2.605, 4.09, 5.708], [10.39, 8.672, 8.611], [1.271, 0.566, 11.439], [5.648, 6.883, 15.564], [8.478, 2.329, 11.023], [2.643, 0.708, 16.066], [9.624, 4.95, 11.458], [1.323, 4.971, 6.082], [8.034, 4.657, 5.805], [4.728, 7.453, 6.228], [4.507, 6.543, 8.682], [7.152, 0.854, 8.929], [3.943, 8.838, 6.524], [1.156, 7.8, 12.32], [4.949, 4.838, 6.53], [10.026, 4.897, 9.901], [9.481, 3.463, 7.628], [6.614, 1.457, 5.732], [8.233, 0.871, 7.71], [0.058, 4.29, 5.342], [7.28, 10.044, 9.856], [2.642, 0.901, 19.465], [4.036, 7.935, 9.363], [1.112, 4.947, 7.71], [1.286, 8.006, 6.063], [9.85, 1.91, 10.318], [3.866, 2.001, 10.252], [4.82, 10.1, 6.098], [6.773, 6.34, 7.496], [8.451, 3.841, 11.625], [10.222, 7.791, 9.948], [9.26, 3.594, 6.011], [5.319, 1.043, 6.588], [2.822, 2.859, 9.446], [3.656, 7.865, 13.171], [4.088, 1.226, 18.827], [9.29, 6.03, 7.693], [9.034, 8.709, 5.984], [0.013, 8.662, 5.334], [8.076, 6.075, 6.612], [2.578, 8.879, 5.674], [1.52, 6.485, 5.585], [8.101, 0.973, 6.087], [6.996, 8.996, 12.255], [2.669, 7.217, 12.043], [10.183, 7.832, 11.561], [9.314, 6.489, 11.926], [3.565, 8.89, 8.103], [4.25, 2.17, 6.192], [2.913, 7.612, 10.49], [8.295, 1.254, 12.248], [6.767, 5.379, 22.959], [0.387, 7.151, 19.808], [4.055, 5.616, 23.059], [4.206, 8.663, 19.398], [4.064, 4.587, 14.966], [8.665, 3.539, 18.965], [9.456, 1.426, 16.768], [4.171, 1.713, 23.098], [8.079, 0.264, 23.101], [0.208, 1.591, 14.096], [0.044, 8.523, 17.533], [9.664, 8.865, 19.537], [1.354, 0.37, 17.012], [6.836, 7.306, 22.273], [1.272, 3.572, 21.49], [5.133, 7.329, 23.492], [10.352, 3.496, 23.078], [2.448, 2.292, 15.658], [0.574, 10.322, 19.668], [0.858, 10.486, 13.308], [2.656, 4.883, 17.52], [0.43, 2.524, 15.855], [8.171, 1.321, 20.728], [6.606, 1.718, 17.41], [9.429, 9.086, 22.894], [2.233, 4.12, 19.814], [4.126, 4.858, 19.171], [0.64, 2.889, 17.986], [9.605, 1.755, 18.938], [7.895, 8.064, 23.666], [8.182, 6.189, 21.128], [9.045, 5.116, 22.653], [5.562, 1.962, 21.666], [1.658, 7.128, 17.915], [2.585, 2.122, 22.017], [4.765, 5.403, 21.244], [7.441, 9.307, 16.595], [2.2, 5.028, 22.496], [2.849, 0.005, 23.258], [8.354, 9.02, 21.184], [6.257, 3.884, 21.511], [6.294, 4.369, 19.642], [3.086, 9.261, 21.028], [2.688, 7.209, 16.138], [10.128, 6.776, 23.139], [4.044, 8.943, 22.728], [5.945, 0.414, 16.117], [6.835, 3.637, 17.745], [4.502, 3.663, 23.573], [5.363, 0.024, 23.219], [7.89, 3.303, 22.557], [8.81, 10.382, 18.556], [3.128, 6.739, 19.414], [9.124, 5.712, 19.296], [0.136, 4.401, 15.301], [9.256, 1.808, 22.435], [8.346, 7.559, 18.787], [0.077, 0.358, 23.046], [2.576, 8.968, 18.305], [6.982, 7.398, 17.098], [6.699, 0.123, 21.593], [9.411, 9.906, 16.578], [5.06, 2.93, 12.509], [2.748, 7.356, 22.954], [1.558, 0.226, 21.525], [4.439, 2.774, 18.985], [1.164, 6.833, 21.747], [5.669, 8.777, 21.325], [0.152, 1.966, 20.868], [10.342, 5.032, 21.028], [0.706, 8.802, 21.862], [5.131, 0.082, 19.403], [4.117, 7.741, 15.055], [4.682, 9.325, 15.707], [8.158, 10.164, 13.176], [1.705, 3.907, 18.349], [3.934, 0.75, 17.182], [4.849, 1.582, 14.926], [4.834, 1.807, 11.368], [5.133, 4.751, 17.373], [1.752, 10.384, 18.544], [5.533, 7.616, 18.41], [2.382, 10.347, 14.677], [5.429, 0.421, 11.584], [8.006, 3.837, 16.015], [7.166, 0.324, 14.541], [9.649, 9.75, 14.529], [2.419, 3.076, 12.991], [8.532, 6.849, 15.568], [3.86, 4.763, 16.472], [9.199, 5.263, 16.145], [10.435, 5.738, 17.694], [7.776, 5.555, 17.712], [4.043, 3.002, 14.007]]}, "structure_after_r2SCAN": {"cell_angstrom": [10.5, 10.5, 29.0], "elements": "O O O Si O O Si Si O O O O O O Si O O Si Si O O O Si O O Si Si Si Si O O O Si Si O O O O O O O O O Si O Si O O O O O O Si Si Si O Si O Si O Si O O Si O Si Si O O O O O O O Hf Hf O O O Hf O O O Hf O Hf Hf O O O O Hf O Hf O O Hf O Hf O Hf O O Hf O Hf O O O O O O Hf O O O O Hf Hf Hf O O O O O Hf O Hf O O O Hf Hf Hf O O Hf O Hf O O O O O Nb O Nb Be O O Be O Be O O O O O O O O Be Nb O O Nb", "tags": "0101010001001100011110011111000000101000011100110011001110000000111100112121111221111222211111112111122221221222211122112221111212112112212211211111111111111111111111", "positions_angstrom": [[1.491, 1.993, 8.957], [2.148, 4.105, 10.334], [9.067, 2.102, 5.451], [6.148, 9.595, 10.944], [9.126, 8.83, 7.608], [2.694, 5.67, 12.302], [10.117, 4.784, 8.332], [3.852, 3.66, 6.62], [1.049, 8.034, 7.675], [5.263, 8.449, 10.251], [8.272, 7.332, 5.608], [5.706, 0.946, 8.178], [7.344, 2.14, 9.914], [0.269, 10.156, 9.142], [5.2, 6.271, 7.234], [8.322, 10.027, 5.413], [3.523, 3.583, 8.18], [0.68, 0.977, 9.981], [1.908, 4.292, 11.901], [0.368, 4.574, 12.291], [9.644, 9.292, 11.943], [2.605, 4.09, 5.708], [10.39, 8.672, 8.611], [1.364, 0.428, 11.385], [4.936, 6.752, 15.372], [8.459, 2.288, 11.081], [2.528, 0.436, 15.842], [9.56, 4.942, 11.445], [1.323, 4.971, 6.082], [8.034, 4.657, 5.805], [4.728, 7.453, 6.228], [4.507, 6.543, 8.682], [7.152, 0.854, 8.929], [3.943, 8.838, 6.524], [1.042, 7.803, 12.248], [4.949, 4.838, 6.53], [9.974, 4.862, 9.899], [9.481, 3.463, 7.628], [6.614, 1.457, 5.732], [8.233, 0.871, 7.71], [0.058, 4.29, 5.342], [7.284, 10.019, 9.829], [2.242, 0.667, 19.245], [4.036, 7.929, 9.349], [1.112, 4.947, 7.71], [1.286, 8.006, 6.063], [9.888, 1.851, 10.479], [3.81, 2.039, 10.237], [4.82, 10.1, 6.098], [6.773, 6.34, 7.496], [8.43, 3.809, 11.669], [10.189, 7.722, 9.888], [9.26, 3.594, 6.011], [5.319, 1.043, 6.588], [2.79, 2.9, 9.426], [3.482, 7.963, 13.096], [3.712, 1.067, 18.692], [9.29, 6.03, 7.693], [9.034, 8.709, 5.984], [0.013, 8.662, 5.334], [8.076, 6.075, 6.612], [2.578, 8.879, 5.674], [1.52, 6.485, 5.585], [8.101, 0.973, 6.087], [7.001, 9.036, 12.261], [2.591, 7.232, 11.959], [10.051, 7.795, 11.476], [9.181, 6.485, 11.877], [3.565, 8.89, 8.103], [4.25, 2.17, 6.192], [2.851, 7.642, 10.426], [8.082, 1.253, 12.275], [6.331, 5.088, 22.667], [-0.125, 6.865, 19.53], [3.619, 5.325, 22.767], [3.756, 8.402, 19.087], [3.898, 4.11, 14.847], [8.312, 3.174, 18.657], [9.205, 0.949, 16.546], [3.736, 1.422, 22.806], [7.643, -0.027, 22.809], [-0.206, 1.028, 13.848], [-0.452, 8.252, 17.261], [9.168, 8.566, 19.226], [1.194, 0.195, 16.739], [6.4, 7.015, 21.981], [0.837, 3.281, 21.198], [4.697, 7.038, 23.2], [9.917, 3.205, 22.786], [2.141, 1.88, 15.149], [0.092, 10.085, 19.306], [0.827, 10.11, 13.088], [2.328, 4.605, 17.244], [0.144, 2.047, 15.643], [7.755, 1.011, 20.432], [6.311, 1.333, 17.292], [8.993, 8.795, 22.602], [1.826, 3.88, 19.531], [3.722, 4.757, 18.923], [0.311, 2.583, 17.676], [9.198, 1.355, 18.652], [7.46, 7.773, 23.374], [7.746, 5.898, 20.836], [8.609, 4.824, 22.361], [5.126, 1.671, 21.374], [1.101, 6.87, 17.674], [2.15, 1.831, 21.725], [4.329, 5.112, 20.952], [6.817, 8.78, 16.425], [1.765, 4.737, 22.204], [2.414, -0.286, 22.966], [7.918, 8.728, 20.892], [5.821, 3.593, 21.219], [6.07, 4.183, 19.431], [2.66, 8.978, 20.728], [2.059, 7.007, 15.847], [9.692, 6.484, 22.847], [3.608, 8.652, 22.436], [5.613, 0.048, 16.03], [6.428, 3.279, 17.586], [4.066, 3.372, 23.281], [4.927, -0.268, 22.927], [7.454, 3.012, 22.265], [8.246, 10.037, 18.278], [2.539, 6.5, 19.242], [8.689, 5.4, 19.023], [-0.386, 3.876, 15.063], [8.82, 1.517, 22.144], [7.862, 7.228, 18.493], [-0.359, 0.067, 22.754], [2.086, 8.7, 18.068], [6.361, 6.877, 16.902], [6.263, -0.168, 21.301], [8.756, 9.477, 16.287], [5.056, 2.717, 12.5], [2.312, 7.065, 22.662], [1.122, -0.065, 21.233], [4.153, 2.602, 18.939], [0.729, 6.542, 21.455], [5.234, 8.486, 21.033], [-0.272, 1.666, 20.593], [9.911, 4.738, 20.744], [0.271, 8.511, 21.57], [4.7, -0.18, 19.194], [3.491, 7.824, 15.023], [4.131, 9.092, 16.238], [8.19, 10.146, 13.213], [1.345, 3.638, 18.069], [3.655, 0.87, 17.023], [4.512, 0.947, 14.627], [4.837, 1.731, 11.257], [4.82, 4.532, 17.176], [1.362, 10.166, 18.254], [4.979, 6.973, 18.368], [2.299, 9.857, 14.573], [5.344, 0.337, 11.456], [7.455, 3.435, 15.791], [7.235, 0.064, 14.752], [9.489, 9.224, 14.409], [2.325, 3.0, 12.754], [7.961, 6.385, 15.295], [3.574, 4.47, 16.265], [8.697, 4.828, 15.866], [9.998, 5.437, 17.395], [7.378, 5.167, 17.458], [3.857, 2.609, 13.832]]}, "run_times": ["melt and quench of 2 cells with the learned potential PET-MAD, 64 runs (166 atoms): 3,505 to 8,430 s each on 4 vCPUs (AMD EPYC).", "r²SCAN relaxation, 128 runs (166 atoms): 115 to 928 s each on 16 vCPUs (AMD EPYC, Intel Xeon).", "HSE06 single point, 4 runs (166 atoms): 408 to 660 s each on 16 vCPUs (AMD EPYC, Intel Xeon)."]}